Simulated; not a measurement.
{"formula": "TiMoF6", "space_group": "C2/m", "property": "Bader charges", "method": {"name": "r²SCAN+U (U = 1.4 eV on Ti and 2.7 eV on Mo), with Bader's analysis of the density", "program": "our DFT code", "known_error": "In our tests on over 100 crystals, our DFT code's and VASP's mean charges of an element differed by 0.01 e in the median, and by about 0.3 e at most, in perchlorates, where our DFT code's match a calculation with all the electrons."}, "notes": ["A Bader charge is not an oxidation state: in a salt it's usually smaller, and in an alloy it also counts how the atoms share the space.", "Our own script averages the atoms' charges, and gives any maximum of the density on a bond between two like atoms of a non-metal or metalloid to those atoms.", "The remaining notes are on the crystal's structure and ground state.", "The gap in r²SCAN+U may be too narrow, but a U on Mo or W can also open a gap in a crystal that is really a metal.", "r²SCAN+U can choose the wrong magnetic order, or give one to a crystal that really has none.", "With a U, an order of the d orbitals can distort a crystal far more than it really does."], "caution": "The crystal's structure or ground state is in some doubt; see the notes after the results.", "values": {"mean_charges_e": {"Ti": 2.25, "Mo": 2.25, "F": -0.75}, "mean_basin_volumes_Å3": {"Ti": 8.0, "Mo": 12.9, "F": 15.7}}, "structure": {"cell": {"a": 7.855, "b": 8.085, "c": 5.58, "beta": 134.69}, "sites": [["Ti", "2a", 0, 0, 0], ["Mo", "2b", 0, 0.5, 0], ["F", "4g", 0, 0.2465, 0], ["F", "4i", 0.1902, 0, 0.8986], ["F", "4i", 0.297, 0, 0.4927]], "relaxed_in": "r²SCAN+U (U = 1.4 eV on Ti and 2.7 eV on Mo)", "starting_structure": "a calculated one from the Open Quantum Materials Database"}, "ground_state": {"method": "r²SCAN+U", "program": "our DFT code", "energy_above_hull_meV_per_atom": 15, "magnetic_order": "antiferromagnetic", "kind_of_order_is_decided_in_this_method": false}, "notes_on_the_results": {"notes": ["The basins leave out 8% of the cell, where the density is under 0.001 electrons per bohr³.", "The remaining notes are on the crystal's structure and ground state.", "The crystal's relaxation began in space group Fm-3m with 8 atoms in the primitive cell, and didn't keep that symmetry.", "The magnetic order is undecided, since the order that was lowest in rougher runs has no final run on this structure.", "The pattern of the opposed spins is in doubt, since the order that was lowest in rougher runs seems to lack a change of structure by which the ground state gained."]}, "run_times": {"this_property": ["Our DFT code, r²SCAN+U single point with Bader charges (16 atoms, 192 k-points, spin-polarised): 29 s on 16 vCPUs (AMD EPYC)."]}}